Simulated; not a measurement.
{"formula": "Cs2NbI4Br2", "space_group": "I4/mmm", "property": "electric field gradients and quadrupole couplings", "method": {"name": "r²SCAN+rVV10", "program": "dft", "known_error": "In our tests on 74 crystals, none a known magnet or with a U, 83 quadrupole couplings lay typically 10% from the measured ones, but small ones can be far off, and in four salts with nearly degenerate d orbitals Fe's Mössbauer splittings were mostly 1.6 to 3 times too large."}, "notes": ["The gradients are for atoms at rest. Vzz is the tensor's principal value of largest size. A coupling is the size of eQVzz/h, for the isotope's tabulated quadrupole moment Q (Stone, IAEA, INDC(NDS)-0833, 2021).", "Spin–orbit coupling is left out, which can move the gradients at and beside I. In our tests it moved some heavy elements' by next to nothing, and Bi's in Bi₂Se₃ by over half.", "The gradients are those of the magnetic state, whose order, uneven filling of the orbitals or slight distortion can give a site a gradient or an asymmetry that the structure's symmetry forbids. Where it makes a site's atoms differ, the largest is given. An NQR line leaves out the hyperfine field of that order, which would split it.", "The remaining notes are on the crystal's structure and ground state.", "Without a U, the gap in r²SCAN+rVV10 of a compound with moments on an open d shell can be several times too narrow.", "r²SCAN+rVV10 can choose the wrong magnetic order, or give one to a crystal that really has none."], "values": {"sites": {"Cs": {"Vzz_1e21_V_per_m2": -1.87, "asymmetry": 0.0, "isotope": "133Cs", "quadrupole_coupling_size_MHz": 0.155, "highest_NQR_line_MHz": 0.033}, "Nb": {"Vzz_1e21_V_per_m2": 7.07, "asymmetry": 0.0, "isotope": "93Nb", "quadrupole_coupling_size_MHz": 54.7, "highest_NQR_line_MHz": 9.12}, "I": {"Vzz_1e21_V_per_m2": 29.0, "asymmetry": 0.28, "isotope": "127I", "quadrupole_coupling_size_MHz": 483, "highest_NQR_line_MHz": 143}, "Br": {"Vzz_1e21_V_per_m2": 12.8, "asymmetry": 0.0, "Vzz_axis": "along c (towards a neighbouring Nb)", "isotope": "79Br", "quadrupole_coupling_size_MHz": 95.5, "highest_NQR_line_MHz": 47.7}}}, "structure": {"cell": {"a": 8.252, "c": 10.537}, "sites": [["Cs", "4d", 0, 0.5, 0.25], ["Nb", "2a", 0, 0, 0], ["I", "8h", 0.2436, 0.2436, 0], ["Br", "4e", 0, 0, 0.24]], "relaxed_in": "r²SCAN+rVV10", "starting_structure": "a calculated one, made by putting other elements into a structure from the Materials Project or the Crystallography Open Database and relaxing it with the learned potential PET-OMat"}, "ground_state": {"method": "r²SCAN+rVV10", "program": "dft", "energy_above_hull_meV_per_atom": 0, "magnetic_order": "antiferromagnetic"}, "notes_on_the_results": {"notes": ["By Löwdin's projections, Br's p orbital along the axis of Vzz holds 1.69 electrons, and the two across it 1.80 each on average. These counts move charge from anions to cations, so they compare only between sites with like neighbours, and to about 0.03 electron. In our tests an imbalance of under 0.2 electron followed the gradient poorly."]}, "run_times": {"this_property": ["r²SCAN+rVV10 single point with electric field gradients (18 atoms, 64 k-points, spin-polarised): 32 s on 16 vCPUs (Intel Xeon).", "r²SCAN+rVV10 single point (18 atoms, 64 k-points, spin-polarised): 55 s on 16 vCPUs (Intel Xeon).", "Together these used 23 vCPU-minutes."]}}